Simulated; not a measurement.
{"formula": "Na2U2SiO8F2", "space_group": "I4_1/amd", "property": "refractive index and optical absorption", "method": {"name": "r²SCAN by independent particles, moved to HSE06's gap, without excitons, local fields, phonons or spin–orbit coupling", "program": "dft", "known_error": "In our tests on 54 crystals with direct gaps over 1.2 eV, it missed the refractive index measured below the gap by 3% on average, while Abbe numbers were about a quarter too high, and absorption near the edge was often only half the measured."}, "notes": ["With an empty 5f shell, the real absorption can begin far under HSE06's gap. UO₃'s begins about 1 eV under it (Wei et al., Chem. Sci. 16, 6744, 2025), and uranyl salts absorb from 2.5 eV (Skrodzki et al., Sci. Rep. 8, 11629, 2018), though our HSE06 gives UO₂F₂ a gap of 5.0 eV. If p, d or f levels of uranium form a band edge, spin–orbit coupling mixes them, which can brighten a weak or forbidden transition, though not one that parity forbids. r²SCAN misplaces the f levels of uranium, so the transitions from or to them are unreliable.", "The onsets share the error of HSE06's gap.", "The remaining notes are on the crystal's structure and ground state.", "Where empty 5f levels set the gap, that in r²SCAN can be far narrower than a hybrid functional's, and we haven't tested it against measurement.", "With spin–orbit coupling a gap in r²SCAN is usually too narrow, so it needn't be nearer the real one than the gap without."], "caution": "Some of these results are doubtful; see the notes after them.", "structure": {"origin_choice": 2, "cell": {"a": 6.96, "c": 18.433}, "sites": [["Na", "8c", 0, 0, 0], ["U", "8e", 0, 0.25, 0.2014], ["Si", "4b", 0, 0.25, 0.375], ["O", "16h", 0, 0.0108, 0.7971], ["O", "16h", 0, 0.0732, 0.4324], ["F", "8e", 0, 0.25, 0.0815]], "relaxed_in": "r²SCAN", "starting_structure": "a measured one from the Crystallography Open Database"}, "values": {"refractive_index_at_long_wavelengths": 1.73, "electronic_permittivity": 3.0, "refractive_index_at_589_nm": 1.77, "refractive_index_at_589_nm_by_polarisation": {"across c": 1.8, "along c": 1.69}, "birefringence_at_long_wavelengths": 0.109, "birefringence_at_589_nm": 0.115, "abbe_number": 30, "onset_of_direct_absorption_at_1_per_μm_eV": 4.3, "onset_above_band_gap_eV": 0.07, "onset_of_direct_absorption_at_10_per_μm_eV": 4.4, "direct_absorption_at_589_nm_per_μm": 0, "efficiency_of_an_ideal_solar_cell_0.5_μm_thick_by_direct_absorption_percent": 0.0}, "ground_state": {"method": "r²SCAN", "program": "dft", "energy_above_hull_meV_per_atom": 0, "magnetic_order": "none"}, "notes_on_the_results": {"notes": ["Every transition is moved up by 1.71 eV, which makes the least direct gap 4.23 eV, as in HSE06. That is also its band gap.", "The transition across r²SCAN's least direct gap, at Γ, is forbidden or nearly so: its Kane energy 2|p|²/m is under 0.01 eV. No transition at that point up to 3.0 eV higher has a mean Kane energy of 1 eV.", "The polarisations' onsets lie close together: their spread, from where one reaches 1 per μm to where all do, is 0.05 eV.", "Up to 11 eV, the mean ε₂, smoothed, has peaks of 1.4 at 4.6 eV, 1.1 at 5.7 eV, 2.5 at 8.4 eV and 1.7 at 9.4 eV.", "Spin–orbit coupling, which is left out, narrows the least direct gap by 0.36 eV, and may move the onsets by as much.", "A uranyl group also absorbs light from about 2.5 eV (Skrodzki et al., 2018, Sci. Rep. 8, 11629), by an excitation within the group, which a band gap leaves out."]}, "run_times": {"this_property": ["HSE06 single point with band energies (30 atoms, 32 k-points, bands at 3 k-points): 4.0 min on 16 vCPUs (AMD EPYC).", "r²SCAN single point with independent-particle optics, 2 runs (30 atoms, 36 k-points): 38 s (1 k-point for the optics, 96 empty bands) and 8.4 min (142 empty bands) on 4 vCPUs (AMD EPYC).", "Together these used 99 vCPU-minutes."]}}